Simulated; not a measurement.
{"formula": "Cs2Pt(CN)4Cl2", "space_group": "C2/c", "property": "band gap", "method": {"name": "HSE06, without phonons or spin–orbit coupling, but for the values that name the coupling", "program": "dft", "known_error": "We have no test on such crystals, and in our tests on nine compounds of Pd, Pt or Ir without moments, none an oxide, fluoride or chloride, HSE06 missed the measured gap by 0.3 eV on average, either way."}, "notes": ["If this gap lies between the filled and the empty d levels of Pt, excitations within that shell can absorb light far below it.", "The change that spin–orbit coupling makes to the gap is from HSE06 made self-consistent with it.", "Coordinates of k are in the reciprocal axes of the conventional cell."], "structure": {"cell": {"a": 18.145, "b": 7.351, "c": 12.287, "beta": 132.38}, "sites": [["Cs", "8f", 0.176, 0.4966, 0.04], ["Pt", "4a", 0, 0, 0], ["C", "8f", 0.0627, 0.1794, 0.6645], ["C", "8f", 0.1208, 0.0233, 0.5251], ["N", "8f", 0.1011, 0.2851, 0.7586], ["N", "8f", 0.1918, 0.0437, 0.5437], ["Cl", "8f", 0.0758, 0.244, 0.1688]], "relaxed_in": "r²SCAN", "starting_structure": "a calculated one from the Open Quantum Materials Database"}, "values": {"band_gap_eV": 4.17, "gap_type": "indirect", "valence_top_at": "zone-boundary point k = (0.5, 0.5, 0)", "conduction_bottom_at": "Γ", "least_direct_gap_eV": 4.2, "least_direct_gap_at": "Γ", "band_gap_with_spin_orbit_eV": 4.12, "least_direct_gap_with_spin_orbit_eV": 4.17}, "ground_state": {"method": "r²SCAN", "program": "dft", "energy_above_hull_meV_per_atom": 345, "band_gap_eV": 3.04, "band_gap_with_spin_orbit_eV": 2.99, "magnetic_order": "none"}, "run_times": {"this_property": ["HSE06 single point with band energies, 2 runs (26 atoms, 12 k-points): 20 s (bands at 1 k-point) and 26 s (bands at 4 k-points) on 16 vCPUs (AMD EPYC).", "HSE06+SOC single point with band energies (26 atoms, 12 k-points, bands at 1 k-point): 77 s on 32 vCPUs (AMD EPYC).", "Together these used 53 vCPU-minutes."]}}